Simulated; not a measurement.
{"series": "Defects on In's site in In2O3, at a charge of +1, as scatterers of heat", "what_changes": "the guest", "about": "These values are gathered from the members' own records, and the series may have further members that aren't given here. A pair of members is compared in the methods that have both. The methods disagree on it if two put it in opposite orders, each by more than any stated margin, and it's otherwise too close to tell if one is within that margin. Signs are counted likewise. A percentage is null where the mean size is within the margin. Agreement between methods doesn't show that they're right.", "quantities": [{"quantity": "the thermal resistivity that 1e20 defects per cm³ add at 300 K, in m K/kW", "methods_and_checks": ["Each value is from VASP's force constants in that method, our T-matrix for one defect, and phono3py's Boltzmann equation, with our own sum over the three lowest branches. HSE06 and PBEsol take part of their force constants from r²SCAN, so the three aren't independent. Scattering by free carriers is left out, and for dopants that give them the measured added resistivity is typically four times r²SCAN's. For other impurities r²SCAN's is typically off by a factor of 1.6, either way. Both missed our pass mark of 1.5. Defects nearly always lower the conductivity, so the tally of signs says little here."], "members": [{"member": "Li", "note": "It's rough in r²SCAN and HSE06, for a reason that its own record gives. It's at 24d (0.2838, 0, 0.25).", "r²SCAN": 32.6, "HSE06": 23.2, "PBEsol": 38.0}, {"member": "C", "note": "It's rough in every method, for a reason that its own record gives. It's at 24d (0.2838, 0, 0.25). In r²SCAN the guest has moved 1.1 Å off the site of the In that it replaces, so it isn't a plain substitution, and is more like an interstitial beside a vacancy.", "r²SCAN": 39.7, "HSE06": 39.5, "PBEsol": 42.5}, {"member": "Mg", "note": "It's at 24d (0.2838, 0, 0.25).", "r²SCAN": 13.9, "HSE06": 12.1, "PBEsol": 14.4}, {"member": "Si", "note": "It's at 8a (0, 0, 0).", "r²SCAN": 6.84, "HSE06": 6.41, "PBEsol": 7.12}, {"member": "Ca", "note": "It's at 24d (0.2838, 0, 0.25).", "r²SCAN": 18.4, "HSE06": 13.0, "PBEsol": 17.5}, {"member": "Ti", "note": "It's at 24d (0.2838, 0, 0.25).", "r²SCAN": 4.91, "HSE06": 4.89, "PBEsol": 5.4}, {"member": "Cr", "note": "It's at 24d (0.2838, 0, 0.25).", "r²SCAN": 5.51, "HSE06": 5.5, "PBEsol": 6.14}, {"member": "Mn", "note": "It's at 24d (0.2838, 0, 0.25).", "r²SCAN": 6.34, "HSE06": 6.32, "PBEsol": 6.84}, {"member": "Fe", "note": "It's at 8a (0, 0, 0).", "r²SCAN": 8.81, "HSE06": 7.59, "PBEsol": 12.3}, {"member": "Co", "note": "It's at 8a (0, 0, 0).", "r²SCAN": 5.31, "HSE06": 5.14, "PBEsol": 5.64}, {"member": "Ni", "note": "It's at 8a (0, 0, 0).", "r²SCAN": 6.05, "HSE06": 5.61, "PBEsol": 6.52}, {"member": "Ge", "note": "It's at 8a (0, 0, 0).", "r²SCAN": 3.83, "HSE06": 3.49, "PBEsol": 3.87}, {"member": "Zr", "note": "It's at 24d (0.2838, 0, 0.25).", "r²SCAN": 1.94, "HSE06": 1.88, "PBEsol": 2.13}, {"member": "Pd", "note": "It's at 8a (0, 0, 0).", "r²SCAN": 4.14, "HSE06": 3.97, "PBEsol": 4.61}, {"member": "Sn", "note": "It's at 8a (0, 0, 0).", "r²SCAN": 1.13, "HSE06": 1.02, "PBEsol": 1.1}, {"member": "Hf", "note": "It's at 24d (0.2838, 0, 0.25).", "r²SCAN": 3.49, "HSE06": 3.31, "PBEsol": 3.83}, {"member": "Ir", "note": "It's at 8a (0, 0, 0).", "r²SCAN": 4.68, "HSE06": 4.22}, {"member": "Pt", "note": "It's at 8a (0, 0, 0).", "r²SCAN": 5.05, "HSE06": 4.62, "PBEsol": 5.52}, {"member": "Pb", "note": "It's at 24d (0.2838, 0, 0.25).", "r²SCAN": 6.85, "HSE06": 6.18, "PBEsol": 6.98}], "agreement": {"all methods": {"on_each_member's_sign": {"agree": 19, "disagree": 0}, "on_each_pair's_order": {"agree": 168, "disagree": 3}}, "HSE06 against r²SCAN": {"on_each_member's_sign": {"agree": 19, "disagree": 0}, "on_each_pair's_order": {"agree": 168, "disagree": 3}, "mean_difference": -1.13, "mean_absolute_difference_as_percent_of_the_mean_size": 12.0, "mean_absolute_difference_in_changes_between_members_as_percent_of_their_mean_size": 19.1}, "PBEsol against r²SCAN": {"on_each_member's_sign": {"agree": 18, "disagree": 0}, "on_each_pair's_order": {"agree": 152, "disagree": 1}, "mean_difference": 0.867, "mean_absolute_difference_as_percent_of_the_mean_size": 10.0, "mean_absolute_difference_in_changes_between_members_as_percent_of_their_mean_size": 13.9}}}, {"quantity": "the fall in the conductivity, as a mean over directions, at 300 K with 1e20 defects per cm³, in per cent", "methods_and_checks": ["Each value is from VASP's force constants in that method, our T-matrix for one defect, and phono3py's Boltzmann equation, with our own sum over the three lowest branches. HSE06 and PBEsol take part of their force constants from r²SCAN, so the three aren't independent. Scattering by free carriers is left out, and for dopants that give them the measured added resistivity is typically four times r²SCAN's. For other impurities r²SCAN's is typically off by a factor of 1.6, either way. Both missed our pass mark of 1.5. Defects nearly always lower the conductivity, so the tally of signs says little here."], "members": [{"member": "Li", "note": "It's rough in r²SCAN and HSE06, for a reason that its own record gives. It's at 24d (0.2838, 0, 0.25).", "r²SCAN": 29.6, "HSE06": 22.2, "PBEsol": 31.7}, {"member": "C", "note": "It's rough in every method, for a reason that its own record gives. It's at 24d (0.2838, 0, 0.25). In r²SCAN the guest has moved 1.1 Å off the site of the In that it replaces, so it isn't a plain substitution, and is more like an interstitial beside a vacancy.", "r²SCAN": 33.9, "HSE06": 32.7, "PBEsol": 34.2}, {"member": "Mg", "note": "It's at 24d (0.2838, 0, 0.25).", "r²SCAN": 15.1, "HSE06": 12.9, "PBEsol": 15.0}, {"member": "Si", "note": "It's at 8a (0, 0, 0).", "r²SCAN": 8.1, "HSE06": 7.3, "PBEsol": 8.0}, {"member": "Ca", "note": "It's at 24d (0.2838, 0, 0.25).", "r²SCAN": 19.1, "HSE06": 13.8, "PBEsol": 17.6}, {"member": "Ti", "note": "It's at 24d (0.2838, 0, 0.25).", "r²SCAN": 5.9, "HSE06": 5.7, "PBEsol": 6.2}, {"member": "Cr", "note": "It's at 24d (0.2838, 0, 0.25).", "r²SCAN": 6.6, "HSE06": 6.3, "PBEsol": 7.0}, {"member": "Mn", "note": "It's at 24d (0.2838, 0, 0.25).", "r²SCAN": 7.5, "HSE06": 7.2, "PBEsol": 7.7}, {"member": "Fe", "note": "It's at 8a (0, 0, 0).", "r²SCAN": 10.2, "HSE06": 8.5, "PBEsol": 13.0}, {"member": "Co", "note": "It's at 8a (0, 0, 0).", "r²SCAN": 6.4, "HSE06": 5.9, "PBEsol": 6.4}, {"member": "Ni", "note": "It's at 8a (0, 0, 0).", "r²SCAN": 7.2, "HSE06": 6.4, "PBEsol": 7.4}, {"member": "Ge", "note": "It's at 8a (0, 0, 0).", "r²SCAN": 4.7, "HSE06": 4.1, "PBEsol": 4.5}, {"member": "Zr", "note": "It's at 24d (0.2838, 0, 0.25).", "r²SCAN": 2.4, "HSE06": 2.3, "PBEsol": 2.5}, {"member": "Pd", "note": "It's at 8a (0, 0, 0).", "r²SCAN": 5.1, "HSE06": 4.7, "PBEsol": 5.3}, {"member": "Sn", "note": "It's at 8a (0, 0, 0).", "r²SCAN": 1.4, "HSE06": 1.2, "PBEsol": 1.3}, {"member": "Hf", "note": "It's at 24d (0.2838, 0, 0.25).", "r²SCAN": 4.3, "HSE06": 3.9, "PBEsol": 4.5}, {"member": "Ir", "note": "It's at 8a (0, 0, 0).", "r²SCAN": 5.7, "HSE06": 4.9}, {"member": "Pt", "note": "It's at 8a (0, 0, 0).", "r²SCAN": 6.1, "HSE06": 5.4, "PBEsol": 6.3}, {"member": "Pb", "note": "It's at 24d (0.2838, 0, 0.25).", "r²SCAN": 8.1, "HSE06": 7.1, "PBEsol": 7.9}], "agreement": {"margin": 1.0, "all methods": {"on_each_member's_sign": {"agree": 19, "disagree": 0}, "on_each_pair's_order": {"agree": 138, "disagree": 0, "too_close_to_tell": 33}}, "HSE06 against r²SCAN": {"on_each_member's_sign": {"agree": 19, "disagree": 0}, "on_each_pair's_order": {"agree": 138, "disagree": 0, "too_close_to_tell": 33}, "mean_difference": -1.31, "mean_absolute_difference_as_percent_of_the_mean_size": 13.3, "mean_absolute_difference_in_changes_between_members_as_percent_of_their_mean_size": 19.1}, "PBEsol against r²SCAN": {"on_each_member's_sign": {"agree": 18, "disagree": 0}, "on_each_pair's_order": {"agree": 130, "disagree": 0, "too_close_to_tell": 23}, "mean_difference": 0.267, "mean_absolute_difference_as_percent_of_the_mean_size": 5.1, "mean_absolute_difference_in_changes_between_members_as_percent_of_their_mean_size": 9.4}}}, {"quantity": "the guest's mean stiffness against being moved alone, as a change in per cent from that of the atom that it replaces", "methods_and_checks": ["Each value is from VASP's force constants in that method, our T-matrix for one defect, and phono3py's Boltzmann equation, with our own sum over the three lowest branches. HSE06 and PBEsol take part of their force constants from r²SCAN, so the three aren't independent. Scattering by free carriers is left out, and for dopants that give them the measured added resistivity is typically four times r²SCAN's. For other impurities r²SCAN's is typically off by a factor of 1.6, either way. Both missed our pass mark of 1.5."], "members": [{"member": "Li", "note": "It's rough in r²SCAN and HSE06, for a reason that its own record gives. It's at 24d (0.2838, 0, 0.25).", "r²SCAN": -79.0, "HSE06": -80.0, "PBEsol": -80.0}, {"member": "C", "note": "It's rough in every method, for a reason that its own record gives. It's at 24d (0.2838, 0, 0.25). In r²SCAN the guest has moved 1.1 Å off the site of the In that it replaces, so it isn't a plain substitution, and is more like an interstitial beside a vacancy.", "r²SCAN": 207.0, "HSE06": 229.0, "PBEsol": 212.0}, {"member": "Mg", "note": "It's at 24d (0.2838, 0, 0.25).", "r²SCAN": -36.0, "HSE06": -37.0, "PBEsol": -36.0}, {"member": "Si", "note": "It's at 8a (0, 0, 0).", "r²SCAN": 11.0, "HSE06": 14.0, "PBEsol": 13.0}, {"member": "Ca", "note": "It's at 24d (0.2838, 0, 0.25).", "r²SCAN": -13.0, "HSE06": -15.0, "PBEsol": -15.0}, {"member": "Ti", "note": "It's at 24d (0.2838, 0, 0.25).", "r²SCAN": 18.0, "HSE06": 19.0, "PBEsol": 16.0}, {"member": "Cr", "note": "It's at 24d (0.2838, 0, 0.25).", "r²SCAN": 25.0, "HSE06": 29.0, "PBEsol": 24.0}, {"member": "Mn", "note": "It's at 24d (0.2838, 0, 0.25).", "r²SCAN": 27.0, "HSE06": 30.0, "PBEsol": 25.0}, {"member": "Fe", "note": "It's at 8a (0, 0, 0).", "r²SCAN": 2.0, "HSE06": 4.0, "PBEsol": 4.0}, {"member": "Co", "note": "It's at 8a (0, 0, 0).", "r²SCAN": 43.0, "HSE06": 51.0, "PBEsol": 47.0}, {"member": "Ni", "note": "It's at 8a (0, 0, 0).", "r²SCAN": 55.0, "HSE06": 66.0, "PBEsol": 59.0}, {"member": "Ge", "note": "It's at 8a (0, 0, 0).", "r²SCAN": 26.0, "HSE06": 27.0, "PBEsol": 24.0}, {"member": "Zr", "note": "It's at 24d (0.2838, 0, 0.25).", "r²SCAN": 35.0, "HSE06": 37.0, "PBEsol": 35.0}, {"member": "Pd", "note": "It's at 8a (0, 0, 0).", "r²SCAN": 104.0, "HSE06": 118.0, "PBEsol": 116.0}, {"member": "Sn", "note": "It's at 8a (0, 0, 0).", "r²SCAN": 48.0, "HSE06": 48.0, "PBEsol": 44.0}, {"member": "Hf", "note": "It's at 24d (0.2838, 0, 0.25).", "r²SCAN": 43.0, "HSE06": 45.0, "PBEsol": 44.0}, {"member": "Ir", "note": "It's at 8a (0, 0, 0).", "r²SCAN": 119.0, "HSE06": 131.0}, {"member": "Pt", "note": "It's at 8a (0, 0, 0).", "r²SCAN": 141.0, "HSE06": 158.0, "PBEsol": 159.0}, {"member": "Pb", "note": "It's at 24d (0.2838, 0, 0.25).", "r²SCAN": 31.0, "HSE06": 37.0, "PBEsol": 31.0}], "agreement": {"margin": 2.0, "all methods": {"on_each_member's_sign": {"agree": 18, "disagree": 0, "too_close_to_tell": 1}, "on_each_pair's_order": {"agree": 164, "disagree": 1, "too_close_to_tell": 6}}, "HSE06 against r²SCAN": {"on_each_member's_sign": {"agree": 18, "disagree": 0, "too_close_to_tell": 1}, "on_each_pair's_order": {"agree": 165, "disagree": 1, "too_close_to_tell": 5}, "mean_difference": 5.47, "mean_absolute_difference_as_percent_of_the_mean_size": 10.5, "mean_absolute_difference_in_changes_between_members_as_percent_of_their_mean_size": 10.6}, "PBEsol against r²SCAN": {"on_each_member's_sign": {"agree": 17, "disagree": 0, "too_close_to_tell": 1}, "on_each_pair's_order": {"agree": 147, "disagree": 1, "too_close_to_tell": 5}, "mean_difference": 1.89, "mean_absolute_difference_as_percent_of_the_mean_size": 6.6, "mean_absolute_difference_in_changes_between_members_as_percent_of_their_mean_size": 8.1}}}]}